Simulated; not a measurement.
{"formula": "ZrSe2", "space_group": "P-3m1", "property": "the electronic and static permittivities, Born charges and optical vibrations at Γ", "method": {"name": "the dielectric response, starting from the crystal as relaxed in RPBE", "program": "our DFT code", "run_in": "RPBE", "as_run": ["Our DFT code calculated the response to a field and the vibrations at Γ by perturbation theory in RPBE, for the relaxed crystal. The k-mesh may be coarse for the vibrations. It wasn't refined further, since a small error in their forces would change the static permittivity by under 4%."], "by_quantity": ["birefringence: RPBE, of the electrons alone, at long wavelengths; in size", "refractive index: RPBE, of the electrons alone, at long wavelengths"], "in_general": "Perturbation theory gives the electronic permittivity and, except in most magnets, the Born charges. Where it can't take the ground state's functional, another stands in. Harmonic vibrations give the ions' part. Against measurements, r²SCAN's electronic permittivity was typically 5% off (HSE06's 2%), at worst 31% high or 66% low, and the top frequency 3%. Across 120 crystals, r²SCAN's static permittivity was typically 4% off below 20, and 21% above. Our DFT code gives the electrons' response and force constants. A repeat uses VASP. Our own scripts take slopes where runs give only forces or Berry phases, impose symmetry and sum rules, find the modes, and apply Gonze and Lee's formulas.", "caveats": ["In our tests r²SCAN's ε∞ was 7% above measurement in GaAs, but 29% in Cu₂O, whose band edge has d states."]}, "notes": ["Our DFT code calculated the response to a field and the vibrations at Γ by perturbation theory in RPBE, for the relaxed crystal. The k-mesh may be coarse for the vibrations. It wasn't refined further, since a small error in their forces would change the static permittivity by under 4%."], "caution": "Some of these results are doubtful; see the notes after them.", "structure": {"cell": {"a": 3.838, "c": 8.204}, "sites": [["Zr", "1a", 0, 0, 0], ["Se", "2d", "1/3", "2/3", 0.193]], "relaxed_in": "RPBE", "starting_structure": "a calculated one from the Materials Project"}, "values": {"electronic_permittivity": 8.49, "static_permittivity": 48.2, "refractive_index": 2.914, "birefringence": 1.702, "lowest_optical_vibration_at_Γ_in_cm⁻¹": 88, "highest_vibration_at_Γ_without_the_longitudinal_shift_in_cm⁻¹": 239, "highest_vibration_at_Γ_with_the_longitudinal_shift_in_cm⁻¹": 245}, "notes_on_the_results": {"notes": ["Electronic permittivity ε∞, with the ions held: 11.35 in the plane of a and b and 2.78 along c, with a mean of 8.49. Well below the gap and above the vibrations, the mean gives a refractive index of 2.914, and the birefringence is 1.702, with the lower index for a field along c. In RPBE, whose gaps are usually too narrow, the least direct gap is only 1.18 eV, so the index and the figures that follow from it may be too large. In our tests r²SCAN's ε∞ was 7% above measurement in GaAs, but 29% in Cu₂O, whose band edge has d states.", "Born charges in e, as means over directions: Zr +5.30 (principal values +0.91, +7.49 and +7.49), Se −2.65 (principal values −3.75, −3.75 and −0.45).", "Static permittivity, with the ions free and the cell held: 70.9 in the plane of a and b and 2.89 along c, with a mean of 48.2. Of the 39.7 that the ions add to the mean, 39.7 comes from the vibration at 88 cm⁻¹ (kinetic energy 63% Zr and 37% Se). The polar vibrations' mean frequency, weighted by what each adds and taken over inverse squares, is 88 cm⁻¹.", "Optical vibrations at Γ, without the longitudinal shift, in cm⁻¹: 88* (×2), 136 (×2), 180, 239*. Those marked * are infrared-active. The lowest one's kinetic energy is 63% Zr and 37% Se, and the highest one's 63% Zr and 37% Se. With the field that a long polar wave brings, the highest frequency in any direction is 245 cm⁻¹."], "on_the_method": {"caveats": ["In RPBE, whose gaps are usually too narrow, the least direct gap is only 1.18 eV, so the index and the figures that follow from it may be too large.", "Its layers, chains or molecules are all but unbound in this functional, so its volume probably depends on where the relaxation stopped."]}}, "run_times": {"this_calculation": ["Our DFT code, RPBE DFPT Γ-point phonons, permittivity and Born charges with their ground state (3 atoms, 243 k-points, 3,087-point k-mesh for the density and further k-points of its own for the field's response): 2.5 min on 4 vCPUs (Intel Xeon)."]}}